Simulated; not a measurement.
{"formula": "Y2RhPt", "space_group": "Amm2", "property": "plasma frequency and Fermi velocity", "method": {"name": "r²SCAN", "program": "The DFT code and BoltzTraP2 26.3.1", "known_error": "In our tests on 28 metals, its plasma frequencies missed the measured ones by 13% in the median and were mostly too high, most of all in the magnets Fe and FeSn, at 1.7 and 2.6 times the measured."}, "notes": ["BoltzTraP2 interpolated the bands from 396 irreducible k-points. The sums over the Fermi surface are at 300 K, without spin–orbit coupling. The plasma frequency is Drude's, unscreened. All electrons are taken to have one mean free path λ, which isn't calculated. Correlations that make electrons heavier are left out."], "caution": "The crystal's structure or ground state is in some doubt; see the notes after the results.", "values": {"plasma_frequency_eV": 4.15, "rms_fermi_velocity_1e5_m_per_s": 5.19, "resistivity_times_mean_free_path_1e-16_ohm_m2": 15.8, "lowest_plasma_frequency_eV": 3.49, "highest_plasma_frequency_eV": 4.57, "resistivity_times_mean_free_path_along_best_axis_1e-16_ohm_m2": 13.6, "resistivity_times_mean_free_path_along_worst_axis_1e-16_ohm_m2": 22.2}, "structure": {"cell": {"a": 4.272, "b": 3.807, "c": 10.632}, "sites": [["Y", "2a", 0, 0, 0], ["Y", "2b", 0.5, 0, 0.2828], ["Rh", "2a", 0, 0, 0.731], ["Pt", "2b", 0.5, 0, 0.5591]], "relaxed_in": "r²SCAN", "starting_structure": "a calculated one from the Alexandria database"}, "ground_state": {"method": "r²SCAN", "program": "dft", "energy_above_hull_meV_per_atom": 26, "magnetic_order": "none"}, "notes_on_the_results": {"notes": ["The plasma frequency is 4.57 eV along a, 4.31 along b and 3.49 along c, with a root mean square of 4.15. On their own k-mesh, these sums have 0.53 states per eV and atom at the Fermi level.", "The resistivity times λ is 13.6 × 10⁻¹⁶ Ω m² along a, 14.1 along b and 22.2 along c, with a harmonic mean of 15.8.", "The remaining notes are on the crystal's structure and ground state.", "Learned potentials relaxed some other structures of this formula and put them higher, and DFT didn't calculate them, so one may still be lower."]}, "run_times": {"this_property": ["r²SCAN single point with band energies, 3 runs (4 atoms, 480 k-points): from 15 s (bands at 156 k-points) to 26 s (bands at 320 k-points) on 4 vCPUs (AMD EPYC), summing to 60 s.", "BoltzTraP2, band interpolation and Boltzmann transport, 2 runs (4 atoms, 3 bands): 4 s (156 irreducible k-points) and 5 s (396 irreducible k-points) on 4 vCPUs (AMD EPYC).", "Together these used 4.6 vCPU-minutes."]}}